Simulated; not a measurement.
{"formula": "ScZr2NiAg2Al3", "space_group": "Amm2", "property": "relaxed structure and formation energy", "method": {"name": "r²SCAN", "program": "dft", "known_error": "On alloys and other crystals with few anions or none in our tests, it missed measured formation enthalpies by 0.05 eV per atom and volumes by 1.5% on average. Its competing phases and elements may have used any of our builds. Put on one zero, their energies agreed within 0.13 meV per atom in nine of ten, but about one magnetic run in fifty ended in another state."}, "notes": ["A learned potential took the relaxation's first steps, and DFT finished it. No distortion of lower symmetry was looked for, except any that an order of spins or orbitals brings, so the crystal may be unstable against one.", "The hull is built from a list of measured and predicted phases of these elements, in the same method. Most of those were relaxed by a learned potential and then loosely by DFT, which in a few left the potential's cell as it was.", "In our tests the cohesive energies of 22 transition metals missed by 0.4 eV per atom on average, and a compound carries its elements' errors in proportion.", "The states at the Fermi level are averaged over about 0.1 eV.", "A label such as Al1 counts that element's sites, in the structure's order.", "Our list of phases has no other structure of this formula, so none was compared."], "structure": {"cell": {"a": 4.03, "b": 11.569, "c": 6.854}, "sites": [["Sc", "2a", 0, 0, 0], ["Zr", "4d", 0, 0.198, 0.4112], ["Ni", "2a", 0, 0, 0.61], ["Ag", "4e", 0.5, 0.1627, 0.1084], ["Al", "2b", 0.5, 0, 0.3812], ["Al", "4e", 0.5, 0.1187, 0.7242]], "relaxed_in": "r²SCAN", "before_relaxation": {"source": "a calculated one from the Open Quantum Materials Database", "space_group": "Amm2", "cell": {"a": 4.044, "b": 11.645, "c": 6.898}, "sites": [["Sc", "2a", 0, 0, 0], ["Zr", "4d", 0, 0.197, 0.4128], ["Ni", "2a", 0, 0, 0.6124], ["Ag", "4e", 0.5, 0.1623, 0.1085], ["Al", "2b", 0.5, 0, 0.3814], ["Al", "4e", 0.5, 0.1193, 0.7252]]}}, "values": {"formation_energy_eV_per_atom": -0.441, "energy_above_hull_meV_per_atom": 84, "cohesive_energy_eV_per_atom": 4.5, "band_gap_eV": 0.0, "states_at_fermi_level_per_eV_per_atom": 0.7, "unenhanced_sommerfeld_coefficient_mJ_per_K2_per_mol_of_atoms": 1.66, "density_g_per_cm3": 6.06, "volume_Å3_per_atom": 17.75, "magnetic_order": "none", "dimensions_of_bonding": 3, "is_polar": true, "nearest_neighbours_Å": {"Ni–Al": 2.55, "Ag–Al": 2.65, "Sc–Ni": 2.67, "Zr–Ni": 2.67}, "neighbours": {"Sc": "1 Ni at 2.67 Å, 4 Ag at 2.86 Å, 6 Al (4 at 3.08 and 2 at 3.30 Å) and 4 Zr (2 at 3.55 and 2 at 3.63 Å)", "Zr": "1 Ni at 2.67 Å, 4 Ag (2 at 2.91 and 2 at 2.92 Å), 6 Al (2 at 3.06, 2 at 3.08 and 2 at 3.19 Å), 2 Sc at 3.55 and 3.63 Å and 2 Zr at 3.63 Å", "Ni": "6 Al (2 at 2.55 and 4 at 2.56 Å), 2 Zr at 2.67 Å and 1 Sc at 2.67 Å", "Ag": "3 Al (2 at 2.65 and 1 at 2.68 Å), 2 Sc at 2.86 Å and 4 Zr (2 at 2.91 and 2 at 2.92 Å)", "Al1": "2 Ni at 2.55 Å, 2 Ag at 2.65 Å, 2 Al at 2.72 Å, 4 Zr at 3.06 Å and 2 Sc at 3.30 Å", "Al2": "2 Ni at 2.56 Å, 2 Ag at 2.65 and 2.68 Å, 2 Al at 2.72 and 2.75 Å, 4 Zr (2 at 3.08 and 2 at 3.19 Å) and 2 Sc at 3.08 Å"}, "shortest_distances_of_other_pairs_Å": {"Ag–Ag": 3.76}, "lowest_mixture_of_other_formulas": [{"formula": "ScAg2", "space_group": "I4/mmm", "share_of_atoms": 0.333, "formation_energy_eV_per_atom": -0.292, "structure_is_from": "the Materials Project"}, {"formula": "ZrAl2", "space_group": "P6_3/mmc", "share_of_atoms": 0.333, "formation_energy_eV_per_atom": -0.607, "structure_is_from": "the Materials Project"}, {"formula": "ZrNiAl", "space_group": "P-62m", "share_of_atoms": 0.333, "formation_energy_eV_per_atom": -0.677, "structure_is_from": "the Materials Project"}], "energy_above_that_mixture_meV_per_atom": 84}, "notes_on_the_results": {"notes": ["The formation energy is relative to hcp Sc (ferromagnetic in r²SCAN, unlike the real metal; the moments lower that metal by about 40 meV per Sc atom), ω-Zr (lower in r²SCAN than its usual form), ferromagnetic fcc Ni, fcc Ag and fcc Al.", "No lower state came from starting with parallel or opposed spins."]}, "run_times": {"relaxation_and_ground_state": ["The learned potential PET-OMat, first guess at the structure, which DFT may not use (9 atoms): 6 s on 4 vCPUs (AMD EPYC).", "r²SCAN single point, 10 runs (9 atoms): from 20 s (180 k-points, light settings) to 72 s (540 k-points) on 4 vCPUs (Intel Xeon), summing to 6.5 min.", "r²SCAN single point, 4 runs (18 atoms, spin-polarised, light settings): from 11 s (5×5×5 k-mesh) to 53 s (160 k-points) on 16 vCPUs, summing to 2.2 min.", "r²SCAN relaxation (9 atoms, 224 k-points, 8 steps): 24 s on 16 vCPUs (Intel Xeon).", "r²SCAN single point with band energies (9 atoms, 288 k-points, bands at 246 k-points): 12 s on 16 vCPUs (Intel Xeon).", "Together these used 71 vCPU-minutes."]}}